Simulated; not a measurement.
{"formula": "Bi2Sn2Te5", "space_group": "P-3m1", "property": "lattice thermal conductivity", "of": {"temperature_K": 300}, "method": {"name": "the phonons' Boltzmann equation with three-phonon, four-phonon and isotope scattering, and wave-like tunnelling between branches, on forces from r²SCAN+rVV10", "program": "The DFT code, phono3py 4.13 and FourPhonon 1.3, with our own scripts for the force constants", "known_error": "In our test of r²SCAN+rVV10 near 300 K on 14 crystals of layers or chains, and none of molecules, it was typically a factor of 1.4 from the measured value, and mostly too high."}, "notes": ["The crystal is taken as perfectly ordered, and any mixing of its elements on one kind of site, as in a solid solution, would usually lower the conductivity, and greatly if their masses differ widely.", "The conductivity is a mean over directions, for the perfect lattice as it is at 0 K, whether or not that survives to this temperature.", "The force constants were fitted to the forces in 100 randomly displaced supercells, with Born charges found by perturbation theory with r²SCAN.", "The strongest bonds set the cubic forces' share, which says little of a loosely held atom.", "The carriers' medians are weighted by the heat that each mode carries, and that of the free path needn't be the product of the other two. These medians follow whichever modes still carry the heat, so more scattering can raise them.", "Branches are counted from the lowest at each wavevector.", "The phonons' mesh has 867 wavevectors, and a listed mode's share of the heat is that of all its equivalent wavevectors together. The modes nearest Γ also stand for the longer waves that the mesh misses, so their shares, and those of the lowest frequencies, depend on the mesh.", "Tunnelling between branches is in the conductivity, and is left out of the shares of the heat and of the medians.", "An element's sites are numbered in the order in which the structure lists them.", "Wavevectors q are in the reciprocal axes of the conventional cell.", "The vibrations are calculated without spin–orbit coupling, which can shift them with such heavy atoms.", "The remaining notes are on the crystal's structure and ground state.", "Without spin–orbit coupling, the gap in r²SCAN+rVV10 of a compound of Pb, Bi or Po can be far wider than the real one, as it is in PbTe and Bi₂Te₃.", "With spin–orbit coupling a gap in r²SCAN+rVV10 is usually too narrow, so it needn't be nearer the real one than the gap without."], "caution": "Some of these results are doubtful; see the notes after them.", "structure": {"cell": {"a": 4.43, "c": 17.761}, "sites": [["Bi", "2c", 0, 0, 0.323], ["Sn", "2d", "1/3", "2/3", 0.1048], ["Te", "1a", 0, 0, 0], ["Te", "2d", "1/3", "2/3", 0.4179], ["Te", "2d", "1/3", "2/3", 0.7923]], "relaxed_in": "r²SCAN+rVV10", "starting_structure": "a calculated one from the Open Quantum Materials Database"}, "values": {"conductivity_W_per_m_K": 1.1, "conductivity_by_axis_W_per_m_K": {"a": 1.3, "b": 1.3, "c": null}, "isotopically_pure_conductivity_W_per_m_K": 1.1, "conductivity_in_100_nm_grains_W_per_m_K": 0.91, "frequency_below_which_heat_is_carried_in_100_nm_grains_cm-1": {"50%": 36, "90%": 96}, "percent_of_heat_by_the_lowest_three_branches_in_100_nm_grains": 48, "lattice_thermal_diffusivity_mm2_per_s": 0.88, "isochoric_heat_capacity_MJ_per_m3_K": 1.22, "heat_carriers": {"median_free_path_nm": 11, "median_speed_km_per_s": 1.1, "median_lifetime_ps": 7.4, "percent_of_heat_capacity_that_carries_half_the_heat": 2.7}, "frequency_below_which_heat_is_carried_cm-1": {"50%": 32, "90%": 89}, "percent_of_heat_by_frequency_cm-1": {"0 to 20": 32, "20 to 40": 32, "40 to 60": 16, "60 to 80": 5, "80 to 100": 8, "100 to 120": 5, "over 120": 2}, "percent_of_heat_by_branch": {"1": 25, "2": 16, "3": 15, "4": 6, "5": 8, "6": 5, "7 to 27": 25}, "modes_that_carry_the_most_heat": [{"branch": 3, "at": "q = (1/17, 0, 0)", "equivalent_wavevectors": 6, "frequency_cm-1": 16, "speed_km_per_s": 3.0, "lifetime_ps": 27, "percent_of_heat": 4.4}, {"branch": 1, "at": "q = (1/17, 0, 1/3)", "equivalent_wavevectors": 6, "frequency_cm-1": 11, "speed_km_per_s": 1.6, "lifetime_ps": 79, "percent_of_heat": 3.9}, {"branch": 2, "at": "q = (1/17, 0, 0)", "equivalent_wavevectors": 6, "frequency_cm-1": 9, "speed_km_per_s": 2.1, "lifetime_ps": 45, "percent_of_heat": 3.5}, {"branch": 1, "at": "q = (0, 1/17, 1/3)", "equivalent_wavevectors": 6, "frequency_cm-1": 10, "speed_km_per_s": 1.4, "lifetime_ps": 64, "percent_of_heat": 2.4}, {"branch": 1, "at": "q = (1/17, 0, 0)", "equivalent_wavevectors": 6, "frequency_cm-1": 9, "speed_km_per_s": 1.8, "lifetime_ps": 42, "percent_of_heat": 2.4}, {"branch": 3, "at": "q = (0, 0, 1/3)", "equivalent_wavevectors": 2, "frequency_cm-1": 16, "speed_km_per_s": 2.3, "lifetime_ps": 40, "percent_of_heat": 1.9}, {"branch": 2, "at": "q = (1/17, 1/17, 1/3)", "equivalent_wavevectors": 12, "frequency_cm-1": 17, "speed_km_per_s": 1.9, "lifetime_ps": 18, "percent_of_heat": 1.8}, {"branch": 2, "at": "q = (0, 1/17, 1/3)", "equivalent_wavevectors": 6, "frequency_cm-1": 10, "speed_km_per_s": 1.1, "lifetime_ps": 62, "percent_of_heat": 1.5}], "heat_capacity_weighted_anharmonic_linewidth_percent_of_frequency": 3.2, "cubic_forces_at_classical_thermal_displacements_percent_of_harmonic": 23, "four_phonon_percent_of_heat_carrying_phonons_scattering": 12, "tunnelling_percent_of_conductivity": 20}, "ground_state": {"method": "r²SCAN+rVV10", "program": "dft", "energy_above_hull_meV_per_atom": 3, "magnetic_order": "none"}, "notes_on_the_results": {"notes": ["The lowest value by direction isn't settled, since much of it is tunnelling between modes, which this method overestimates across weakly bound layers or chains. So only the highest counts as a value.", "The conductivity would be 14% higher without four-phonon scattering, and 1% lower in the relaxation-time approximation.", "Our own correction for the longest sound waves, which phono3py's mesh samples poorly, gives 7% of the conductivity.", "The grains' walls are taken to scatter every phonon. The conductivity in grains includes 0.21 W/(m K) of tunnelling, which was calculated again with the walls' scattering added to the modes' widths.", "Tunnelling isn't calculated again for the mean values without four-phonon scattering and with one isotope of each element, but is held at 0.21 W/(m K).", "By the fitted force constants, the lowest optical mode at Γ is 24 cm⁻¹, moving the atoms mostly perpendicular to c, with 64% of its kinetic energy on Bi and 31% on Te (22% on Te2); and the lowest mode of the waves that double the cell, at A, is 11 cm⁻¹, moving the atoms mostly perpendicular to c, with 39% of its kinetic energy on Te (16% on Te3 and 13% on Te2), 34% on Bi and 26% on Sn. Under 40 cm⁻¹ the fit can be off by tens of cm⁻¹, and can hide a weak instability. A mode can be low because its atoms are heavy, so these shares needn't show which atom is held most loosely.", "A separate calculation of its harmonic spectrum, by frozen waves, found no imaginary mode at its own wavevectors.", "The remaining notes are on the crystal's structure and ground state.", "Spin–orbit coupling takes the ground state's density of states at the Fermi level from 0.00 to 0.06 per eV per atom."]}, "run_times": {"this_property": ["Drawing of randomly displaced supercells: 1 s on 4 vCPUs (AMD EPYC).", "r²SCAN+rVV10 single point, 104 runs: from 22 s (27 atoms, 8 k-points) to 12 min (45 atoms, 24 k-points) on 4 vCPUs, summing to 3.7 h.", "r²SCAN DFPT permittivity and Born charges with their ground state (9 atoms, 225 k-points, 1,152-point k-mesh for the density and further k-points of its own for the field's response): 2.5 min on 16 vCPUs (Intel Xeon).", "phono3py and FourPhonon, phonon Boltzmann transport with three-phonon scattering and randomly sampled four-phonon processes, after a fit of force constants to given forces (9 atoms, 867 three-phonon q-points): 3.3 min on 16 vCPUs (Intel Xeon).", "Together these used 16 vCPU-hours."]}}